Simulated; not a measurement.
{"formula": "ZnMnScS4", "space_group": "Imma", "property": "surface energy and work function", "of": {"face": "(0 1 1)", "termination": "half a plane of Mn, with Zn at 0.73 Å beneath it as cut"}, "method": {"name": "r²SCAN on a slab", "program": "dft", "known_error": "In our r²SCAN tests on four faces of Fe and Ni, work functions were 0.25 to 1.0 eV too low, and Fe's mean surface energy matched measurement; other magnets' are untested."}, "notes": ["The slab was started in the crystal's magnetic order, and no other was tried at the face.", "The surface stress is rough: in our test on one face of a metal, it went from 0.8 to 1.9 N/m with the mesh and the thickness.", "The moments are sizes, for each element's outermost atoms, however deep those lie. Each is within a sphere whose radius is about 0.4 of its atom's shortest bond, so a change in that bond at the face changes the value by that alone.", "The cut leaves half of one plane on each side, and a face that ends in a whole plane can have very different values.", "The cut breaks 6.5 Mn–S (2.41 to 2.51 Å) and 4.3 Zn–S (2.34 Å) bonds per nm², for the two new faces together.", "The slab is bare and stoichiometric. A learned potential (PET-OMat) chose its cut and starting positions, from which r²SCAN relaxed it. A reconstruction may have been missed, and no other thickness was tried.", "The remaining notes are on the crystal's structure and ground state.", "Without a U, r²SCAN can turn an insulating sulfide or selenide with moments into a metal, as r²SCAN did GaV₄S₈ in our tests, though most such metals had no gap in HSE06 either.", "r²SCAN can give a metal moments that are too large, or that the real one lacks, and can choose the wrong order."], "structure": {"cell": {"a": 7.368, "b": 7.365, "c": 10.079}, "sites": [["Zn", "4e", 0, 0.25, 0.6268], ["Mn", "4a", 0, 0, 0], ["Sc", "4c", 0.25, 0.25, 0.25], ["S", "8h", 0, 0.0089, 0.239], ["S", "8i", 0.2316, 0.25, 0.9976]], "relaxed_in": "r²SCAN", "starting_structure": "a calculated one from the Alexandria database", "slab": {"atoms": 56, "thickness_A": 11.9, "surface_cell": {"a": 7.25, "b": 12.69, "gamma": 91.1}}}, "values": {"surface_energy_J_per_m2": 0.57, "work_function_eV": 4.93, "tensile_surface_stress_averaged_over_directions_N_per_m": -0.4, "outer_atoms_move_out_from_slab_middle_A": {"Mn": -0.41}, "moment_within_spheres_of_topmost_atoms_μB": {"Mn": 4.09}, "their_moment_within_spheres_in_the_crystal_μB": {"Mn": 3.77}}, "ground_state": {"method": "r²SCAN", "program": "dft", "energy_above_hull_meV_per_atom": 50, "magnetic_order": "ferromagnetic"}, "run_times": {"this_property": ["The learned potential PET-OMat, first guess at the structure, which DFT may not use (14 atoms): 11 s on 4 vCPUs (AMD EPYC).", "The learned potential PET-OMat, screening and relaxations of candidate slabs, 3 runs (at most 96 atoms): from 78 s (1 face) to 3.6 min (12 faces) on 16 vCPUs, summing to 6.9 min.", "r²SCAN relaxation in a fixed cell, 5 runs (spin-polarised, cell with vacuum): from 59 s (42 atoms, 25 k-points, 7 steps) to 2.4 min (56 atoms, 15 k-points, 6 steps) on 16 vCPUs, summing to 9.8 min.", "r²SCAN single point, 9 runs (spin-polarised): from 37 s (14 atoms, 704 k-points) to 5.6 min (56 atoms, 40 k-points, cell with vacuum) on 16 vCPUs, summing to 25 min.", "Together these used 11 vCPU-hours.", "These runs were for 5 cuts of its faces together."]}}